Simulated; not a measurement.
{"material": "amorphous SiO₂/largely crystalline HfO₂ with an oxide layer of 50% Al and 50% W", "family": "dipole layers between amorphous silica and largely crystalline hafnia", "design": {"dopant": "Al", "codopant": "W", "share": 50}, "added_cations_1e14_per_cm2": {"Al": 3.63, "W": 3.63}, "method": "Learned potentials made this structure. NEP89 quenched the two films, and PET-MAD relaxed them, and then, with every mass set to 25 u, melted the middle of the stack at 5000 K, held it at 3200 K for 4.5 ps, cooled it to 1400 K in 9 ps and then to 100 K, and relaxed it. r²SCAN at 500 eV (PAW, Γ point, dipole correction) then relaxed it for up to 12 steps, towards 0.12 eV/Å. Atoms tagged 0 stayed where the potentials put them, and those tagged 2 moved as one body. The undoped stacks' and crystalline oxides' values were calculated beforehand in the DFT code, with the same PAW files. A threshold shift is the vacuum step of a blank, which is the same stack with a layer of HfO₂, less this stack's.", "check_against_measurements": "This method missed its check: for six elements, differences between mean shifts were 0.32 V off, where 0.25 was allowed and predicting no change gives 0.44. That supports a large change's direction, and not its size. The other quantities are unchecked. Measured with Al alone, in other stacks: +40 mV for each 10¹⁴/cm² (Suarez-Segovia et al., IEEE Electron Device Letters), and +0.12 V for 0.56 nm of its oxide (Zheng et al., IEEE Transactions on Electron Devices, 2022). No measured shift was compared for W.", "limits": "There is no silicon channel, gate metal or fixed charge, and the layer was put at the interface by hand. The potentials have no explicit long-range electrostatics. PET-MAD's energies favour large dipoles more than r²SCAN's do, so it probably exaggerates differences between layers. The slab's free faces can set its gap. The melt's height is fixed by an assumed volume for each oxide, which the added thickness mostly repeats.", "note": "This is one small glass. Its step scatters from glass to glass by 0.6 to 1.2 V, depending on the layer, so only the mean of many is a prediction. A state's shares are as the DFT code divides it among the atoms, and another division would give other shares.", "zero_of_the_shifts": "The blank only adds HfO₂ to HfO₂, which should shift nothing, yet its vacuum step lies 0.26 ± 0.05 V from that of the stack with no layer, for an unknown cause. So the zero of these shifts is unsure by about that much, and those from the blank were mostly more negative than the measured ones.", "threshold_shift_of_all_cells_V": {"mean": 0.095, "standard_error": 0.073, "cells": 124, "mean_from_the_stack_with_no_layer": 0.362}, "r2SCAN": {"vacuum_step_hafnia_less_silica_eV": -2.0, "slab_gap_eV": 2.793, "highest_filled_state_shares": {"O": 0.95, "Si": 0.02, "Hf": 0.01, "W": 0.01, "Al": 0.02}, "lowest_empty_state_shares": {"O": 0.37, "Si": 0.0, "Hf": 0.12, "W": 0.51, "Al": 0.0}, "threshold_shift_V": 0.21, "largest_force_left_eV_per_angstrom": 0.047, "dopants": {"Al": {"effective_coordination_number": 3.91, "oxygen_bond_angstrom": 1.774, "share_of_its_oxygens_on_Si": 0.23, "share_of_its_oxygens_on_Hf": 0.38}, "W": {"effective_coordination_number": 4.68, "oxygen_bond_angstrom": 1.847, "share_of_its_oxygens_on_Si": 0.16, "share_of_its_oxygens_on_Hf": 0.63}}, "Si_O_Si_bridges": 45, "oxygens_on_one_Si": 6, "O_O_bonds": 0}, "structure_from_the_learned_potentials": {"cell_angstrom": [10.5, 10.5, 29.0], "elements": "O O Si O Si O Si O O O O Si O Si O O Si O O O O O O Si O O O O Si O O O Si Si Si O O Si O O Si O Si O O Si Si O O Si O Si Si O Si Si O O O O O O O O O O O Si O O Si Si Hf O O Hf O Hf Hf O O O O O O Hf O Hf O O O O O Hf Hf O Hf Hf O O Hf Hf O O Hf Hf Hf O O Hf O Hf O O O O O O Hf Hf O O O Hf O Hf O O O O O O O O O O O O Hf O O O Hf Hf O W O O O W O O O O Al W Al Al O W O O Al O O O O O O O", "tags": "11100011000100101010111111001111011110100100110001010000101110011011010122222211221222221121222212211121121121211122221212121121112111112112112111111111111111111111111111", "positions_angstrom": [[7.45, 3.309, 10.271], [3.417, 5.502, 9.833], [0.534, 6.336, 10.656], [10.055, 2.446, 8.833], [4.059, 4.326, 5.883], [10.076, 6.903, 7.675], [2.55, 6.253, 13.08], [8.134, 1.403, 12.168], [9.13, 8.247, 5.797], [6.52, 6.773, 7.638], [8.006, 0.011, 5.729], [4.518, 8.919, 10.303], [5.602, 4.932, 5.818], [1.937, 6.441, 5.576], [1.155, 7.424, 9.615], [5.473, 0.71, 6.466], [4.436, 6.046, 10.988], [7.048, 4.171, 7.87], [7.578, 6.626, 12.654], [9.766, 10.467, 7.582], [8.831, 0.274, 9.955], [5.295, 8.097, 9.209], [5.401, 10.06, 11.11], [2.934, 0.752, 9.355], [4.885, 3.423, 9.19], [9.758, 6.995, 11.379], [3.003, 5.303, 5.037], [2.064, 6.485, 7.201], [8.873, 0.088, 11.552], [7.702, 3.967, 12.812], [2.077, 3.34, 9.235], [4.182, 7.664, 11.263], [3.913, 1.186, 6.31], [8.282, 7.594, 11.51], [6.337, 4.132, 9.405], [1.23, 8.886, 19.901], [1.642, 6.157, 11.748], [9.46, 9.825, 6.092], [5.89, 5.441, 10.391], [7.665, 1.368, 7.923], [1.809, 9.397, 5.833], [7.75, 7.659, 9.949], [6.841, 5.403, 6.815], [6.835, 9.361, 7.842], [8.25, 9.153, 12.003], [0.523, 3.367, 9.795], [6.793, 7.977, 8.697], [0.389, 10.054, 5.308], [3.007, 0.001, 5.6], [4.889, 1.026, 11.618], [3.948, 2.685, 5.591], [3.446, 4.171, 8.92], [1.074, 7.456, 8.036], [0.328, 6.162, 5.27], [9.141, 1.09, 8.598], [9.542, 6.713, 6.148], [4.462, 0.697, 13.183], [3.537, 4.511, 7.364], [2.438, 7.781, 13.67], [5.794, 2.31, 11.917], [0.113, 4.94, 9.903], [3.166, 1.264, 7.755], [1.465, 8.93, 7.396], [0.406, 2.749, 11.296], [3.365, 9.689, 9.481], [2.218, 7.992, 5.071], [10.391, 0.141, 12.04], [7.337, 2.759, 11.802], [8.254, 5.712, 6.035], [1.518, 0.8, 10.164], [6.946, 0.243, 6.972], [1.005, 1.272, 11.697], [9.934, 8.611, 23.525], [2.93, 2.114, 21.956], [8.179, 4.518, 23.952], [8.183, 0.703, 22.437], [9.928, 2.116, 21.953], [4.681, 0.703, 22.44], [6.382, 7.135, 19.54], [5.142, 7.073, 17.431], [2.931, 7.361, 21.94], [1.182, 9.755, 23.957], [3.053, 0.13, 18.459], [8.185, 9.76, 23.958], [9.932, 4.834, 22.137], [6.433, 8.612, 23.529], [6.431, 10.088, 22.148], [1.184, 5.949, 22.42], [3.78, 6.502, 15.264], [6.798, 4.415, 15.235], [4.679, 9.759, 23.963], [10.454, 3.266, 18.398], [9.937, 7.362, 21.937], [2.933, 3.367, 23.538], [6.432, 3.37, 23.533], [8.18, 2.074, 23.909], [9.772, 9.232, 19.886], [9.93, 3.368, 23.535], [9.934, 10.088, 22.141], [2.96, 6.447, 18.728], [3.083, 1.612, 19.747], [6.336, 3.118, 16.95], [4.684, 2.072, 23.913], [8.551, 3.433, 20.13], [6.382, 10.366, 19.51], [1.182, 0.702, 22.435], [9.669, 4.991, 19.468], [7.726, 8.735, 19.908], [1.182, 7.313, 23.896], [6.488, 8.45, 16.33], [1.182, 4.512, 23.953], [3.055, 4.855, 19.908], [7.458, 7.287, 17.784], [9.328, 5.508, 17.541], [6.432, 4.835, 22.132], [8.185, 7.319, 23.891], [6.427, 2.114, 21.953], [2.934, 4.832, 22.139], [2.91, 8.705, 18.833], [8.183, 5.952, 22.418], [1.834, 5.187, 14.037], [4.684, 4.516, 23.954], [6.64, 4.518, 18.362], [2.932, 8.61, 23.528], [8.302, 0.614, 20.349], [9.828, 1.881, 19.73], [1.178, 2.069, 23.91], [4.933, 5.797, 20.315], [10.419, 0.472, 15.241], [2.493, 3.278, 18.712], [6.434, 7.365, 21.939], [1.048, 5.309, 20.276], [6.545, 10.305, 14.935], [1.127, 1.169, 20.326], [4.745, 0.672, 20.412], [8.102, 6.015, 20.273], [4.686, 7.318, 23.891], [4.709, 8.891, 15.376], [6.383, 3.571, 20.055], [2.932, 10.086, 22.144], [1.619, 2.395, 15.964], [4.393, 3.309, 20.217], [4.683, 5.951, 22.418], [8.996, 0.437, 16.469], [7.963, 2.114, 16.498], [9.198, 7.232, 16.898], [9.978, 7.909, 18.358], [0.035, 7.06, 15.689], [4.382, 4.425, 17.057], [4.808, 0.302, 14.912], [6.513, 9.971, 17.587], [5.01, 8.675, 19.554], [1.661, 5.093, 16.742], [9.774, 0.24, 18.376], [0.723, 5.468, 15.259], [7.864, 5.339, 14.125], [1.427, 3.403, 17.298], [2.959, 8.45, 15.201], [2.871, 10.363, 15.128], [3.662, 6.038, 16.938], [1.818, 1.394, 13.068], [3.842, 1.501, 10.508], [1.508, 1.116, 14.807], [8.576, 8.969, 16.247], [7.718, 6.854, 15.281], [9.538, 4.969, 14.594], [2.575, 8.105, 16.917], [4.96, 1.755, 15.936], [6.341, 1.988, 18.773], [3.995, 5.597, 12.497]]}, "structure_after_r2SCAN": {"cell_angstrom": [10.5, 10.5, 29.0], "elements": "O O Si O Si O Si O O O O Si O Si O O Si O O O O O O Si O O O O Si O O O Si Si Si O O Si O O Si O Si O O Si Si O O Si O Si Si O Si Si O O O O O O O O O O O Si O O Si Si Hf O O Hf O Hf Hf O O O O O O Hf O Hf O O O O O Hf Hf O Hf Hf O O Hf Hf O O Hf Hf Hf O O Hf O Hf O O O O O O Hf Hf O O O Hf O Hf O O O O O O O O O O O O Hf O O O Hf Hf O W O O O W O O O O Al W Al Al O W O O Al O O O O O O O", "tags": "11100011000100101010111111001111011110100100110001010000101110011011010122222211221222221121222212211121121121211122221212121121112111112112112111111111111111111111111111", "positions_angstrom": [[7.436, 3.17, 10.179], [3.493, 5.554, 9.755], [0.538, 6.285, 10.624], [10.055, 2.446, 8.833], [4.059, 4.326, 5.883], [10.076, 6.903, 7.675], [2.609, 6.04, 12.976], [8.078, 1.28, 12.136], [9.13, 8.247, 5.797], [6.52, 6.773, 7.638], [8.006, 0.011, 5.729], [4.534, 8.888, 10.28], [5.602, 4.932, 5.818], [1.937, 6.441, 5.576], [1.164, 7.397, 9.615], [5.473, 0.71, 6.466], [4.522, 6.022, 10.925], [7.048, 4.171, 7.87], [7.608, 6.502, 12.594], [9.766, 10.467, 7.582], [8.827, 0.234, 9.93], [5.277, 8.073, 9.162], [5.447, 10.058, 11.003], [2.92, 0.697, 9.32], [4.876, 3.392, 9.192], [9.792, 6.959, 11.378], [3.003, 5.303, 5.037], [2.064, 6.485, 7.201], [8.87, 0.002, 11.517], [7.791, 3.842, 12.656], [2.084, 3.373, 9.254], [4.295, 7.633, 11.278], [3.913, 1.186, 6.31], [8.302, 7.522, 11.489], [6.343, 4.077, 9.374], [1.423, 8.579, 19.731], [1.666, 5.986, 11.666], [9.46, 9.825, 6.092], [5.967, 5.396, 10.352], [7.665, 1.368, 7.923], [1.809, 9.397, 5.833], [7.749, 7.631, 9.942], [6.841, 5.403, 6.815], [6.835, 9.361, 7.842], [8.266, 9.073, 11.998], [0.528, 3.356, 9.791], [6.793, 7.977, 8.697], [0.389, 10.054, 5.308], [3.007, 0.001, 5.6], [4.886, 0.986, 11.558], [3.948, 2.685, 5.591], [3.459, 4.176, 8.916], [1.074, 7.456, 8.036], [0.328, 6.162, 5.27], [9.141, 1.09, 8.598], [9.542, 6.713, 6.148], [4.537, 0.575, 13.12], [3.537, 4.511, 7.364], [2.472, 7.549, 13.593], [5.767, 2.283, 11.872], [0.062, 4.911, 9.87], [3.166, 1.264, 7.755], [1.465, 8.93, 7.396], [0.434, 2.702, 11.282], [3.341, 9.635, 9.493], [2.218, 7.992, 5.071], [10.387, 0.101, 11.994], [7.325, 2.634, 11.702], [8.254, 5.712, 6.035], [1.476, 0.762, 10.06], [6.946, 0.243, 6.972], [1.017, 1.2, 11.609], [10.135, 8.269, 23.31], [3.132, 1.772, 21.741], [8.38, 4.176, 23.737], [8.384, 0.362, 22.222], [10.13, 1.774, 21.738], [4.882, 0.362, 22.225], [6.585, 6.831, 19.359], [5.301, 6.809, 17.226], [3.132, 7.02, 21.725], [1.383, 9.414, 23.742], [3.26, -0.21, 18.261], [8.386, 9.418, 23.743], [10.134, 4.492, 21.922], [6.634, 8.271, 23.314], [6.632, 9.746, 21.933], [1.385, 5.607, 22.205], [3.945, 6.233, 15.068], [6.915, 4.211, 15.093], [4.88, 9.417, 23.748], [10.627, 2.999, 18.198], [10.138, 7.02, 21.722], [3.134, 3.025, 23.323], [6.633, 3.028, 23.318], [8.381, 1.732, 23.694], [9.959, 8.973, 19.657], [10.132, 3.026, 23.32], [10.135, 9.746, 21.926], [3.17, 6.159, 18.571], [3.271, 1.286, 19.527], [6.499, 2.852, 16.77], [4.885, 1.73, 23.698], [8.742, 3.131, 19.926], [6.58, 10.073, 19.325], [1.384, 0.361, 22.22], [9.861, 4.695, 19.25], [7.935, 8.439, 19.729], [1.383, 6.971, 23.681], [6.62, 8.186, 16.142], [1.384, 4.17, 23.738], [3.259, 4.528, 19.687], [7.625, 7.047, 17.61], [9.502, 5.264, 17.339], [6.633, 4.493, 21.917], [8.386, 6.978, 23.676], [6.629, 1.773, 21.738], [3.135, 4.49, 21.924], [3.101, 8.378, 18.687], [8.384, 5.611, 22.203], [1.947, 4.911, 13.896], [4.885, 4.174, 23.739], [6.829, 4.241, 18.174], [3.133, 8.268, 23.313], [8.513, 0.312, 20.14], [10.022, 1.594, 19.522], [1.379, 1.727, 23.695], [5.15, 5.448, 20.11], [10.569, 0.212, 15.032], [2.659, 2.953, 18.513], [6.635, 7.023, 21.724], [1.249, 4.984, 20.062], [6.641, 10.05, 14.75], [1.315, 0.839, 20.107], [4.933, 0.353, 20.206], [8.291, 5.691, 20.069], [4.887, 6.977, 23.676], [4.814, 8.652, 15.249], [6.575, 3.292, 19.864], [3.133, 9.745, 21.929], [1.759, 2.147, 15.782], [4.586, 2.976, 19.997], [4.884, 5.609, 22.204], [9.154, 0.187, 16.254], [8.101, 1.857, 16.267], [9.348, 6.986, 16.702], [10.162, 7.678, 18.139], [0.188, 6.831, 15.49], [4.527, 4.169, 16.915], [4.914, 0.062, 14.805], [6.657, 9.688, 17.412], [5.215, 8.358, 19.388], [1.802, 4.845, 16.582], [9.945, -0.005, 18.146], [0.83, 5.215, 15.108], [7.977, 5.141, 13.986], [1.597, 3.149, 17.112], [3.063, 8.223, 15.076], [2.974, 10.115, 14.993], [3.814, 5.787, 16.743], [1.935, 1.225, 12.914], [3.798, 1.454, 10.49], [1.645, 0.877, 14.627], [8.721, 8.733, 16.071], [7.873, 6.64, 15.16], [9.644, 4.727, 14.442], [2.72, 7.788, 16.771], [5.09, 1.484, 15.866], [6.544, 1.702, 18.589], [4.064, 5.473, 12.385]]}, "run_times": ["melt and quench of 2 cells with the learned potential PET-MAD, 64 runs (170 atoms): 2,884 to 5,459 s each on 4 vCPUs (AMD EPYC).", "r²SCAN relaxation, 127 runs (170 atoms): 126 to 1,342 s each on 16 vCPUs (AMD EPYC, Intel Xeon).", "HSE06 single point, 4 runs (170 atoms): 478 to 1,537 s each on 16 vCPUs (AMD EPYC, Intel Xeon)."]}